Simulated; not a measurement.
{"step": "Ti(N(CH3)2)(NH2)* → Ti(N(CH3)2)(NH)* + H*", "face": "TiN(100)", "about": "Part of a network of reactions for the thermal atomic layer deposition of TiN on itself. The slab was cut from the crystal at rev-vdW-DF2's lattice (a = 4.230 Å), and is 6.4 Å thick, with its lowest 50% of atoms held and N and Ti outermost. In rev-vdW-DF2 it had the lowest surface energy of 6 endings with the film's own formula, of 6 low-index faces that aren't polar, each in its smallest cell. In rev-vdW-DF2's tests of this slab with Cl, CO and an adatom, a finer k-mesh than the energies' moved an energy of adsorption by up to 0.03 eV (1.4%), a wider cell (where the site was the same) by 0.010 eV (0.5%), and more held layers by 0.12 eV (6.2%), where the percentages are of those energies' mean size. Its low work function can bring the program's warning of density in the vacuum, but 7.5 Å more vacuum moved the energies of NH₃, NH₂ and Br by under 0.001 eV (0.1% of their binding). Vibrations are taken on a rigid slab, so by the reduced mass the stretch of a bond to one of its N, other than H's, can be a quarter or more too low.", "method": "Plane-wave PAW DFT in our DFT code. rev-vdW-DF2 made the structures and vibrations, from starts that learned potentials proposed, and r²SCAN+rVV10, optB88-vdW and RPBE are single points on those structures. optB88-vdW is close kin to rev-vdW-DF2, so their agreement shows little, and RPBE has no dispersion, so it binds large fragments too weakly. A star marks what is adsorbed. Each fragment is alone in its cell on a clean face, where a film that grows is crowded and rough. Energies are electronic, with no zero-point energy unless they say so. The slab is Ti48N48, with its lowest 48 atoms held, in a cell of 1.07 nm² by 25 Å, with a dipole correction. Its k-mesh is 2×2 shifted for structures and 3×3 for energies, which are extrapolated from a Gaussian smearing of 0.2 eV. Each energy had a search for lower electronic states. rev-vdW-DF2's also tested for a magnet, and the other methods have spin only where it found one. Wavenumbers are with the slab held still, so by the reduced mass the stretch of a bond to one of its atoms is too low, by up to about half where that atom is much the lighter. Reactants and products are each at their lowest found, and apart, from runs that aren't among those timed here. Atoms count as bonded within 1.22 times the sum of their covalent radii plus 0.1 Å, and hollows of different stacking aren't told apart.", "search": "The learned potential PET-MAD began 18 scans and 40 guesses with the bonds half made, and refined the lowest, which it also tried at 24 other places. Another learned potential climbed from 32 copies of the lowest tops. DFT tried 1 of the lowest paths, and a lower one may exist. Moves between sites and conformers are taken to be faster than the step. One calculator jumped between all these structures, which is the likely cause of any warning on its trajectory's energy.", "known_errors": ["Against 15 barriers of small molecules on Ru, Rh, Ir and NiAl, derived from measurements (three are those of functionals that match molecular beams, one of them RPBE), the mean absolute error was 0.41 eV (46% of the mean size) in rev-vdW-DF2, 0.50 (55%) in r²SCAN+rVV10, 0.35 (39%) in optB88-vdW and 0.16 (18%) in RPBE. On average rev-vdW-DF2 put the 7 from the gas 0.56 eV (77%) too low, the 5 splittings on the surface 0.29 eV (31%) too low and the 3 recombinations 0.28 eV (22%) too high. In rev-vdW-DF2, 29 differences between them of over 0.2 eV (0.87 on average) were 58% off, and 86% had the right sign. So rev-vdW-DF2 missed our pass mark (0.2 eV and 25%, with differences under 50% off and 85% right in sign). RPBE met it. Trends between faces are barely tested. No measured case had a halogen, a precursor or a large ligand, or was on Mo or a silicide.", "In all 26 whole reactions that were checked against tabulated enthalpies (of metal halides, carbonyls and RuO₄), all four methods put the way from the gaseous precursor to the film too far uphill, by a mean 1.6 to 1.9 eV a molecule (47% to 57% of the mean size). Their spread doesn't show this error, and how it's shared among the steps is unknown.", "A random 162 steps were searched again on PET-MAD alone, about three times as hard and from another seed. In rev-vdW-DF2 its top was over 0.1 eV lower (about 14% of a typical barrier) in 24, and that much higher in 11. Only 10 of the lower ones were converged saddles that lead to the products, and those were at most 0.5 eV lower.", "As a test of the program alone, VASP made r²SCAN+rVV10 single points on the same structures for 1099 steps of smaller fragments without spin. Its barriers differed from our DFT code's by a mean 0.004 eV (0.6% of their mean size), and by at most 0.03."], "outcome": "The top is a saddle that was converged on DFT's forces, with a negative curvature along its mode. DFT relaxations from its two sides gave the structures before and after it. Those could stop at 0.05 eV/Å, so either may be a shelf and no true minimum.", "top_above_the_reactants_eV": {"rev-vdW-DF2": 0.8, "r²SCAN+rVV10": 0.86, "optB88-vdW": 0.83, "RPBE": 0.84, "range": "0.06 eV, 7% of their mean size (0.06 eV without RPBE)"}, "reaction_energy_eV": {"rev-vdW-DF2": 0.71, "r²SCAN+rVV10": 0.59, "optB88-vdW": 0.61, "RPBE": 0.65, "range": "0.12 eV, 19% of their mean size (0.12 eV without RPBE)", "signs": "agree"}, "rates": {"about": "By transition-state theory, at kT/h over the highest in free energy of the top and the two sides, with no tunnelling, diffusion or count of equivalent paths. Where two fragments meet, a constant is per site, and is to be multiplied by both coverages. The adsorbate's atoms vibrate harmonically on a rigid slab, with imaginary modes and those under 50 cm⁻¹ raised to that, which understates the entropy of what is loosely bound.", "°C": [200, 300, 400], "forward": {"rev-vdW-DF2_zero_point_change_to_the_top_eV": -0.15, "rev-vdW-DF2_prefactor_over_the_top_at_300_°C_per_s": "5.1e+12", "log10_rate_constant_per_s": {"rev-vdW-DF2": [5.7, 6.9, 7.8], "r²SCAN+rVV10": [5.1, 6.4, 7.4], "optB88-vdW": [5.3, 6.7, 7.6], "RPBE": [5.3, 6.6, 7.6], "range": [0.6, 0.5, 0.4], "range_without_RPBE": [0.6, 0.5, 0.4]}}, "backward": {"rev-vdW-DF2_zero_point_change_to_the_top_eV": 0.02, "rev-vdW-DF2_prefactor_over_the_top_at_300_°C_per_s": "3.4e+12", "log10_rate_constant_per_s": {"rev-vdW-DF2": [11.3, 11.5, 11.7], "r²SCAN+rVV10": [9.4, 10.0, 10.3], "optB88-vdW": [9.9, 10.4, 10.7], "RPBE": [10.3, 10.7, 11.0], "range": [1.9, 1.5, 1.4], "range_without_RPBE": [1.9, 1.5, 1.4]}}}, "in_rev-vdW-DF2": {"apart": {"Ti(N(CH3)2)(NH2)*": "Ti to 1 N and 4 Ti; N to 1 Ti (×2)", "Ti(N(CH3)2)(NH)*": "Ti to 1 N and 4 Ti; N to 1 Ti (×2)", "H*": "H to 1 Ti"}, "along_the_path": {"before": {"eV_against_the_top_on_the_structures_mesh": -0.8, "parting_N11–H13_Å": 1.03, "bonded": "Ti to 1 N and 4 Ti; N to 1 Ti (×2)"}, "top": {"eV_against_the_top_on_the_structures_mesh": 0.0, "parting_N11–H13_Å": 1.44, "bonded": "Ti to 1 N and 4 Ti; N to 1 Ti (×2)"}, "after": {"eV_against_the_top_on_the_structures_mesh": -1.19, "parting_N11–H13_Å": 2.81, "bonded": "Ti to 1 N and 4 Ti; N to 1 Ti (×2); H to 1 Ti"}}, "at_the_top": {"bonds_to_the_slab_Å": {"Ti1–N(s)": [1.91], "Ti1–Ti(s)": [2.9, 2.9, 2.94, 3.03], "N6–Ti(s)": [2.35], "N11–Ti(s)": [2.26]}, "own_bonds_Å": {"Ti1–N6": 2.08, "C2–N6": 1.47, "N6–C7": 1.47, "Ti1–N11": 1.86, "Ti1–H13": 1.79}, "bader_charge_e": -0.22, "bader_charges_e": {"Ti1": 1.41, "C2": 0.31, "N6": -1.19, "C7": 0.31, "N11": -1.23}, "work_function_eV": {"clean": 3.17, "with_it": 3.11}, "d_band_centre_of_the_bonded_atoms_when_clean_eV": 0.79, "largest_move_of_a_slab_atom_Å": 0.17, "wavenumbers_cm-1": "1228i 79 103 112 119 172 187 228 232 262 270 274 367 384 502 551 690 742 862 910 1026 1061 1104 1112 1206 1372 1396 1413 1427 1440 1453 1628 2807 2811 2888 2891 2999 3012 3439", "structure_Å": "Ti1 0.00 0.00 1.89; C2 2.80 -0.75 2.90; H3 2.72 -0.74 4.01; H4 2.47 -1.73 2.54; H5 3.88 -0.64 2.65; N6 2.01 0.33 2.30; C7 2.44 1.60 2.89; H8 2.36 1.58 4.00; H9 3.50 1.81 2.65; H10 1.82 2.43 2.52; N11 -1.82 -0.23 2.21; H12 -2.67 -0.11 2.75; H13 -1.39 1.13 1.96; Ti(s) 0.38 -2.24 -0.12; Ti(s) -0.47 2.08 -0.07; Ti(s) 2.14 0.35 -0.04; Ti(s) -2.19 -0.52 0.00; N(s) -0.02 -0.08 -0.02"}}, "run_times": ["a search for a fragment's poses with the learned potential PET-MAD (109 atoms): 1,007 s on 16 vCPUs (Intel Xeon).", "a search for a step's saddles with the learned potential PET-MAD (109 atoms): 1,239 s on 16 vCPUs (Intel Xeon).", "rev-vdW-DF2 search for a saddle and its ends in our DFT code, with the learned potential PET-MAD choosing the steps (109 atoms): 462 s on 16 vCPUs (AMD EPYC).", "rev-vdW-DF2 relaxation of a slab in our DFT code (96 atoms): 72 s on 16 vCPUs (Intel Xeon).", "rev-vdW-DF2 single point on a slab in our DFT code, with a search for lower electronic states, 3 runs (96 to 109 atoms): 53 to 339 s each on 16 vCPUs (AMD EPYC, Intel Xeon).", "r²SCAN+rVV10 single point on a slab in our DFT code, with a search for lower electronic states, 2 runs (96 to 109 atoms): 141 to 193 s each on 16 vCPUs (AMD EPYC).", "optB88-vdW single point on a slab in our DFT code, with a search for lower electronic states, 2 runs (96 to 109 atoms): 53 to 62 s each on 16 vCPUs (AMD EPYC).", "RPBE single point on a slab in our DFT code, with a search for lower electronic states, 2 runs (96 to 109 atoms): 125 to 152 s each on 16 vCPUs (Intel Xeon).", "searches for saddles and their ends with a learned potential, and not DFT (109 atoms): 16 s on one shared H100.", "rev-vdW-DF2 force constants of an adsorbate by finite differences in our DFT code, 3 runs (109 atoms): 512 to 989 s each on 16 vCPUs (AMD EPYC, Intel Xeon)."]}